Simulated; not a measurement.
{"formula": "Ba3Sc2F12", "space_group": "P4/mbm", "property": "effective masses", "method": {"name": "r²SCAN without spin–orbit coupling or phonons, as the bare bands' conductivity masses, averaged over each edge's carriers at 300 K", "program": "The DFT code and BoltzTraP2 26.3.1"}, "notes": ["A carrier's mass is the harmonic mean over directions.", "The distance to the next band is the least at one k-point, among the states within 0.1 eV of the edge.", "A density-of-states mass gives the effective density of states at 300 K, and can lie under the conductivity mass where a band isn't parabolic.", "The remaining notes are on the crystal's structure and ground state.", "The gap of a halide in r²SCAN is typically 25 to 35% too narrow, by our tests."], "caution": "Some of these results are doubtful; see the notes after them.", "structure": {"cell": {"a": 9.49, "c": 5.575}, "sites": [["Ba", "2a", 0, 0, 0], ["Ba", "4h", 0.1792, 0.6792, 0.5], ["Sc", "4g", 0.3681, 0.8681, 0], ["F", "4f", 0, 0.5, 0.2177], ["F", "4g", 0.2124, 0.7124, 0], ["F", "16l", 0.0567, 0.2298, 0.2527]], "relaxed_in": "r²SCAN", "starting_structure": "a calculated one from the Materials Cloud three-dimensional crystals database, as copied in the data set Massive Atomic Diversity"}, "values": {"electron_mass_mₑ": 14, "electron_masses_by_direction_mₑ": {"in the ab plane": 16, "along c": 11}, "electron_density_of_states_mass_mₑ": 8.6, "effective_density_of_conduction_states_at_300_K_per_cm3": 6.3e+20, "conduction_bottom_at": "Γ", "distance_to_the_next_conduction_band_eV": 0.0, "hole_mass_mₑ": 8.0, "hole_masses_by_direction_mₑ": {"in the ab plane": 5.8, "along c": 28}, "hole_density_of_states_mass_mₑ": 6.5, "effective_density_of_valence_states_at_300_K_per_cm3": 4.1e+20, "valence_top_at": "Γ", "distance_to_the_next_valence_band_eV": 0.0}, "ground_state": {"method": "r²SCAN", "program": "dft", "energy_above_hull_meV_per_atom": 0, "magnetic_order": "none"}, "notes_on_the_results": {"on_the_method": {"known_error": "We have no test on bands as narrow as its electrons' and holes', whose masses depend strongly on the functional, and whose real carriers often hop as small polarons."}}, "run_times": {"this_property": ["r²SCAN single point with band energies, 5 runs (34 atoms, 16 k-points): from 8 s (bands at 21 k-points) to 52 s (bands at 320 k-points) on 16 vCPUs (AMD EPYC), summing to 2.6 min.", "BoltzTraP2, band interpolation and Boltzmann transport (34 atoms, 17 bands, 139 irreducible k-points): 5 s on 4 vCPUs (AMD EPYC).", "Together these used 41 vCPU-minutes."]}}